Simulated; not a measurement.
{"material": "a (001) superlattice of rutile TiO₂ and GeO₂, with 7 and 1 planes of cations in turn, stress-free", "wanted": "its energy against competing phases", "series": ["a (001) superlattice of rutile TiO₂ and another oxide, with 7 and 1 planes of cations in turn, stress-free: that oxide changes", "a (001) superlattice of rutile TiO₂ and GeO₂, stress-free: the number of planes of each changes", "a (hkl) superlattice of rutile TiO₂ and GeO₂, with 7 and 1 planes of cations in turn, stress-free: the layers' plane changes"], "method": "Plane-wave PAW DFT in VASP 6.6.1 (a patched build, r10), at 0 K and without spin, in a neutral periodic cell, Ti₇GeO₁₆. It has a cutoff of 600 eV, mostly the GW potentials, a correction for Pulay stress, and 16 k-points, moved a quarter of a step off Γ. The learned potential PET-MAD searched for distortions from 34 shaken starts, and PBEsol relaxed its lowest minimum. Each functional relaxed the atoms and the lattice itself, and went on downhill wherever a vibration at Γ was unstable, alone or with a strain, whose stiffness was taken from the learned potential. So only distortions with this cell's period were tried. Each other phase has its own search and relaxations, in a cell and on a k-mesh of its own. HSE06's energies are for the r²SCAN+rVV10 structures, as PBEsol's on a fine k-mesh plus the hybrid's change from it on a coarse one.", "definitions": "A formula unit is that of the undoped host, TiO₂, with its share of any added or missing atoms. Energies have no zero-point or thermal part, and no surfaces. A cell's framework is the bonds of the cations on Ti's sites, up to 1.3 times each one's mean length. The cell counts as its phase while it keeps most of the ideal framework's bonds, gains few others, and keeps roughly its shape, so it may be tilted, distorted, or rebuilt around a dopant. Coordinations are Hoppe's effective ones. Other compounds of these elements, which weren't tried, may lie lower.", "known_errors": ["Against measurements, where the first method is judged by marks that were set beforehand.", "The enthalpy from undoped rutile to anatase, brookite and α-PbO₂-type TiO₂, in r²SCAN+rVV10, PBEsol, the LDA and HSE06: 3 changes are off by 169%, 287%, 240% and 305% of their mean size (mark 50%); the sign is right in 0, 0, 0 and 0 of 3 (mark 100%). That misses.", "No superlattice has a check against measurements.", "No energy of splitting has a check against measurements.", "In four cases, finer k-meshes moved these energies by up to 1.5 meV per formula unit (6% of that difference), and HSE06's by up to 4 meV (1% of that one).", "The learned potential slightly favours polar forms. Of the first 135 cells that were searched again from another seed, two ended lower, by 1 and 4 meV per formula unit. "], "a_formula_unit_could_split_into": {"rutile TiO₂": 0.875, "rutile GeO₂": 0.125}, "its energy over the compounds into which it could split, in meV per formula unit": {"r²SCAN+rVV10": 31.2, "PBEsol": 28.4, "LDA": 31.3, "HSE06": 31.5, "methods_agree_on_the_sign": "yes"}, "each_phase_in_r²SCAN+rVV10": {"rutile": {"space_group": "C2/m", "a_b_c_A": [4.564, 4.564, 2.944], "volume_per_formula_unit_A3": 30.66, "mean_bond_A_and_coordination": {"Ti": [1.951, 5.9], "Ge": [1.902, 6.0]}, "framework's_bonds": {"ideal": 48, "lost": 0, "new": 0}, "largest_shift_from_an_ideal_site_A": 0.08, "HSE06_gap_eV": 3.4}, "rutile TiO₂": {"space_group": "P4_2/mnm", "a_b_c_A": [4.584, 4.584, 2.951], "volume_per_formula_unit_A3": 31.0, "mean_bond_A_and_coordination": {"Ti": [1.954, 6.0]}, "framework's_bonds": {"ideal": 48, "lost": 0, "new": 0}, "largest_shift_from_an_ideal_site_A": 0.0, "HSE06_gap_eV": 3.4}, "rutile GeO₂": {"space_group": "P4_2/mnm", "a_b_c_A": [4.404, 4.404, 2.875], "volume_per_formula_unit_A3": 27.87, "mean_bond_A_and_coordination": {"Ge": [1.887, 6.0]}, "framework's_bonds": {"ideal": 48, "lost": 0, "new": 0}, "largest_shift_from_an_ideal_site_A": 0.0, "HSE06_gap_eV": 3.77}}, "run_times": ["a search with the learned potential PET-MAD, 3 runs (24 atoms): 45 to 102 s each on 16 vCPUs (AMD EPYC).", "PBEsol permittivity and Born charges by perturbation theory in Quantum ESPRESSO (24 atoms): 3,268 s on 16 vCPUs (AMD EPYC).", "PBEsol forces on displaced atoms in Quantum ESPRESSO, 3 runs (24 atoms): 826 to 887 s each on 16 vCPUs (AMD EPYC)."]}